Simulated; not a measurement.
{"formula": "Ba6RhAs2Cl3", "space_group": "C2/m", "property": "refractive index and optical absorption", "method": {"name": "r²SCAN+rVV10 by independent particles, moved to HSE06's gap, without excitons, local fields, phonons or spin–orbit coupling", "program": "dft", "known_error": "In our tests on 54 crystals with direct gaps over 1.2 eV, it missed the refractive index measured below the gap by 3% on average, while Abbe numbers were about a quarter too high, and absorption near the edge was often only half the measured."}, "notes": ["The onsets share the error of HSE06's gap. In our tests on 13 compounds of Ru, Rh or Os without moments, to which it gave under 2.3 eV, HSE06's gap was always wider than the measured one, by 0.35 eV on average.", "Coordinates of k are in the reciprocal axes of the conventional cell.", "The remaining notes are on the crystal's structure and ground state.", "In our tests on compounds of Rh, Ir, Pd, Pt or Au with oxygen or a halogen, the gap in r²SCAN+rVV10 was typically 30 to 50% narrower than HSE06's, which may itself be too wide."], "caution": "Some of these results are doubtful; see the notes after them.", "values": {"refractive_index_at_long_wavelengths": 2.61, "electronic_permittivity": 6.79, "refractive_index_at_589_nm": 3.74, "refractive_index_at_589_nm_by_polarisation": {"nearly perpendicular to the ab plane": 3.31, "at 3° from a": 3.84, "along b": 4.04}, "birefringence_at_long_wavelengths": 0.112, "birefringence_at_589_nm": 0.733, "abbe_number": null, "onset_of_direct_absorption_at_1_per_μm_eV": 2.05, "onset_above_band_gap_eV": 0.03, "onset_of_direct_absorption_at_10_per_μm_eV": 2.14, "direct_absorption_at_589_nm_per_μm": 4.9, "efficiency_of_an_ideal_solar_cell_0.5_μm_thick_by_direct_absorption_percent": 21.5}, "structure": {"cell": {"a": 8.011, "b": 13.876, "c": 7.953, "beta": 109.65}, "sites": [["Ba", "4i", 0.2448, 0, 0.7763], ["Ba", "8j", 0.2356, 0.1602, 0.2261], ["Rh", "2a", 0, 0, 0], ["As", "4g", 0, 0.3333, 0], ["Cl", "2d", 0, 0.5, 0.5], ["Cl", "4h", 0, 0.1675, 0.5]], "relaxed_in": "r²SCAN+rVV10", "starting_structure": "a calculated one from the Alexandria database"}, "ground_state": {"method": "r²SCAN+rVV10", "program": "dft", "energy_above_hull_meV_per_atom": 0, "magnetic_order": "none"}, "notes_on_the_results": {"notes": ["Every transition is moved up by 0.28 eV, which makes the least direct gap 2.03 eV, as in HSE06. That is also its band gap, to within 0.02 eV.", "The transition across r²SCAN+rVV10's least direct gap, at the zone-boundary point k = (0.5, 0.5, 0), is weak: its Kane energy 2|p|²/m is 0.23 eV, as a mean over polarisations. The first transition at that point whose mean Kane energy is 1 eV or more lies 0.59 eV higher.", "The polarisations' onsets lie close together: their spread, from where one reaches 1 per μm to where all do, is 0.05 eV.", "Up to 9 eV, the mean ε₂, smoothed by 0.1 eV, has peaks of 11 at 2.7 eV and 5.3 at 4.8 eV.", "Light of 589 nm lies above the direct gap, so the index there is the real part of a complex one, which we haven't tested and which can change fast with the wavelength. The mean index rises by 0.3328 from 656 to 486 nm, for an Abbe number of 8.3, which doesn't count, since the crystal absorbs at or near those wavelengths.", "Sunlight (AM1.5G) offers 14.1 mA/cm² above the band gap of 2.02 eV, of which a film 500 nm thick on a mirror, with no reflection at its front, absorbs 13.6. With only the radiative loss of a perfect absorber with that gap, a film's efficiency would be 21.5%."]}, "run_times": {"this_property": ["HSE06 single point with band energies (12 atoms, 3×3×3 k-mesh, bands at 10 k-points): 22 s on 16 vCPUs (AMD EPYC).", "r²SCAN+rVV10 single point with independent-particle optics (12 atoms, 36 k-points, 171 bands, k·p interpolation between the k-points): 2.1 min on 4 vCPUs (Intel Xeon).", "r²SCAN+rVV10 single point with independent-particle optics (12 atoms, 36 k-points, 1 k-point for the optics, 60 empty bands): 82 s on 4 vCPUs (Intel Xeon).", "Together these used 20 vCPU-minutes."]}}